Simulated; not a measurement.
{"material": "amorphous SiO₂/largely crystalline HfO₂ with an oxide layer of 75% Pr and 25% Zr", "family": "dipole layers between amorphous silica and largely crystalline hafnia", "design": {"dopant": "Zr", "codopant": "Pr", "share": 75}, "added_cations_1e14_per_cm2": {"Pr": 5.44, "Zr": 1.81}, "method": "Learned potentials made this structure. NEP89 quenched the two films, and PET-MAD relaxed them, and then, with every mass set to 25 u, melted the middle of the stack at 5000 K, held it at 3200 K for 4.5 ps, cooled it to 1400 K in 9 ps and then to 100 K, and relaxed it. r²SCAN in our DFT code at 500 eV (PAW, Γ point, dipole correction) then relaxed it for up to 12 steps, towards 0.12 eV/Å. Atoms tagged 0 stayed where the potentials put them, and those tagged 2 moved as one body. The undoped stacks' and crystalline oxides' values were calculated beforehand in our DFT code, with the same PAW files. A threshold shift is the vacuum step of a blank, which is the same stack with a layer of HfO₂, less this stack's. The learned potential is poor for open 4f shells, so it melted La in place of Pr, and only the DFT relaxation tells the two apart. There Pr is trivalent, with its 4f electrons held in the core, so their levels are left out of the gap.", "check_against_measurements": "This method missed its check: for six elements, differences between mean shifts were 0.32 V off, where 0.25 was allowed and predicting no change gives 0.44. That supports a large change's direction, and not its size. The other quantities are unchecked. No measured shift was compared for Pr. No measured shift was compared for Zr.", "limits": "There is no silicon channel, gate metal or fixed charge, and the layer was put at the interface by hand. The potentials have no explicit long-range electrostatics. PET-MAD's energies favour large dipoles more than r²SCAN's do, so it probably exaggerates differences between layers. The slab's free faces can set its gap. The melt's height is fixed by an assumed volume for each oxide, which the added thickness mostly repeats.", "note": "This is one small glass. Its step scatters from glass to glass by 0.6 to 1.2 V, depending on the layer, so only the mean of many is a prediction. A state's shares are as our DFT code divides it among the atoms, and another division would give other shares.", "caution": "Some of these results are doubtful; see the notes after them.", "zero_of_the_shifts": "The blank only adds HfO₂ to HfO₂, which should shift nothing, yet its vacuum step lies 0.26 ± 0.05 V from that of the stack with no layer, for an unknown cause. So the zero of these shifts is unsure by about that much, and those from the blank were mostly more negative than the measured ones.", "threshold_shift_of_all_cells_V": {"mean": -0.411, "standard_error": 0.062, "cells": 128, "mean_from_the_stack_with_no_layer": -0.146}, "r2SCAN": {"vacuum_step_hafnia_less_silica_eV": -1.574, "slab_gap_eV": 3.789, "highest_filled_state_shares": {"O": 0.95, "Si": 0.03, "Hf": 0.01, "Pr": 0.01, "Zr": 0.0}, "lowest_empty_state_shares": {"O": 0.39, "Si": 0.0, "Hf": 0.61, "Pr": 0.0, "Zr": 0.0}, "threshold_shift_V": 0.285, "largest_force_left_eV_per_angstrom": 0.441, "dopants": {"Pr": {"effective_coordination_number": 5.96, "oxygen_bond_angstrom": 2.424, "share_of_its_oxygens_on_Si": 0.47, "share_of_its_oxygens_on_Hf": 0.53}, "Zr": {"effective_coordination_number": 5.64, "oxygen_bond_angstrom": 2.1, "share_of_its_oxygens_on_Si": 0.45, "share_of_its_oxygens_on_Hf": 0.36}}, "Si_O_Si_bridges": 41, "oxygens_on_one_Si": 14, "O_O_bonds": 0}, "structure_from_the_learned_potentials": {"cell_angstrom": [10.5, 10.5, 29.0], "elements": "O O O Si O Si Si Si Si O O O Si O O Si O O Si O Si O O Si O Si O Si O Si O O O O O Si O O Si O Si O O O O O O Si O O O O O O O Si O Si Si Si Si O Si O O O O O Si O O O O Hf O Hf Hf O O O O O O O O O Hf Hf O O O Hf O Hf O O O O Hf O Hf O O O Hf O Hf Hf O O O O Hf Hf Hf O Hf Hf O Hf O O O Hf Hf Hf O O O Hf O Hf O O O O O O O O Hf O O O Pr O O Pr Pr O Zr O O O Zr O Pr O O O O Pr Pr O O", "tags": "101001111001011111000011000010001111110101010010000100011110101101010100221221221222211121211122222122112111212212211112111122121221112121111222111111111111111111111", "positions_angstrom": [[2.958, 5.245, 9.982], [8.64, 5.703, 7.383], [2.74, 9.97, 8.858], [5.654, 4.928, 6.573], [6.681, 10.021, 8.682], [6.233, 1.075, 8.958], [0.274, 3.204, 11.644], [3.669, 6.368, 10.909], [1.633, 4.776, 9.151], [6.353, 4.644, 8.02], [8.553, 8.902, 7.265], [3.585, 6.134, 12.506], [1.719, 0.686, 8.364], [0.653, 9.975, 11.774], [8.8, 6.222, 13.439], [0.178, 10.078, 10.246], [6.526, 0.049, 12.181], [3.848, 0.397, 12.314], [2.967, 1.622, 5.795], [2.766, 3.223, 5.484], [8.082, 9.222, 8.762], [2.188, 3.916, 7.853], [7.462, 7.923, 9.639], [5.066, 0.049, 11.351], [8.873, 7.211, 5.236], [7.969, 4.474, 8.23], [9.904, 9.843, 5.224], [2.728, 4.519, 6.437], [8.112, 3.787, 13.918], [0.227, 0.651, 5.765], [0.451, 7.987, 6.605], [4.494, 1.259, 5.301], [9.274, 2.572, 11.377], [9.132, 10.002, 9.728], [8.337, 4.413, 9.772], [2.33, 8.454, 9.149], [0.892, 0.979, 9.717], [5.182, 7.277, 14.703], [8.563, 2.838, 5.842], [5.075, 1.071, 10.09], [8.208, 5.837, 5.812], [7.412, 1.962, 9.62], [2.876, 1.287, 7.389], [6.748, 3.576, 11.696], [8.455, 3.114, 7.456], [5.592, 3.574, 5.708], [1.375, 3.06, 17.969], [9.53, 8.482, 6.051], [0.432, 0.506, 7.38], [6.58, 5.996, 5.765], [1.726, 0.815, 5.102], [2.896, 7.73, 10.469], [4.114, 5.325, 6.699], [0.811, 6.047, 8.392], [7.326, 1.817, 5.426], [6.184, 7.854, 10.664], [6.721, 7.848, 12.227], [7.307, 9.243, 12.928], [4.344, 2.332, 15.217], [1.43, 6.865, 7.139], [7.884, 3.105, 10.688], [1.761, 5.754, 5.988], [9.395, 4.774, 13.878], [0.776, 3.902, 10.209], [8.563, 4.352, 5.156], [5.289, 6.487, 10.55], [5.712, 1.647, 7.54], [5.126, 9.072, 10.648], [5.797, 2.002, 5.969], [0.732, 8.683, 9.514], [2.737, 7.598, 7.77], [9.898, 2.016, 5.461], [8.254, 3.076, 22.084], [9.727, 10.075, 23.468], [1.506, 9.758, 18.021], [9.729, 3.075, 23.469], [1.89, 8.325, 22.365], [6.924, 8.454, 20.246], [0.523, 4.823, 23.836], [3.003, 6.575, 22.081], [9.091, 2.907, 18.952], [5.724, 6.577, 21.887], [8.582, 1.326, 23.897], [3.331, 4.825, 23.895], [8.252, 6.578, 22.085], [4.69, 4.783, 19.018], [5.498, 3.046, 19.814], [3.129, 8.247, 18.396], [0.522, 8.326, 23.839], [4.755, 7.024, 17.833], [5.723, 10.075, 21.888], [5.5, 10.116, 19.75], [6.856, 9.975, 18.119], [0.565, 6.563, 19.728], [0.477, 3.074, 21.881], [5.771, 1.325, 23.844], [3.005, 3.075, 22.08], [8.583, 8.327, 23.897], [4.477, 3.074, 23.471], [4.061, 3.154, 16.663], [7.14, 1.326, 22.372], [3.33, 1.326, 23.894], [1.231, 2.108, 12.328], [9.555, 8.439, 16.96], [7.142, 4.826, 22.371], [0.043, 4.434, 12.72], [5.758, 6.71, 19.697], [0.486, 9.943, 19.784], [0.474, 10.074, 21.882], [6.987, 4.82, 20.185], [0.475, 6.576, 21.882], [8.584, 4.828, 23.896], [8.369, 8.561, 18.514], [7.138, 8.327, 22.374], [1.892, 4.824, 22.365], [1.314, 1.324, 20.11], [4.837, 5.082, 16.941], [0.884, 8.787, 16.142], [9.894, 5.293, 18.684], [4.474, 10.075, 23.472], [1.802, 8.322, 20.214], [4.3, 1.498, 19.616], [1.528, 4.818, 20.273], [7.932, 4.695, 18.312], [1.891, 1.326, 22.365], [9.728, 6.576, 23.468], [3.326, 5.563, 15.695], [5.772, 4.825, 23.841], [7.438, 6.735, 18.486], [4.475, 6.574, 23.471], [5.726, 3.074, 21.887], [7.95, 1.358, 18.185], [6.769, 5.028, 16.658], [4.25, 9.937, 18.121], [3.33, 8.325, 23.893], [4.438, 8.265, 20.014], [0.522, 1.326, 23.836], [6.83, 1.27, 20.216], [1.634, 6.865, 18.053], [9.294, 0.015, 18.967], [0.438, 3.182, 19.66], [3.002, 10.076, 22.081], [8.251, 10.076, 22.084], [5.77, 8.325, 23.846], [2.856, 1.322, 17.68], [9.78, 8.149, 19.867], [2.895, 1.691, 14.814], [1.234, 5.008, 16.535], [5.476, 9.153, 16.06], [2.502, 8.79, 13.381], [3.243, 7.206, 14.325], [8.87, 9.248, 12.716], [7.003, 9.582, 14.463], [8.25, 1.445, 16.322], [2.024, 0.429, 13.232], [5.292, 3.287, 14.323], [7.269, 1.681, 14.316], [1.04, 7.138, 14.987], [10.015, 4.647, 15.35], [3.016, 8.517, 16.24], [6.65, 2.974, 18.215], [0.083, 7.888, 12.871], [6.38, 5.279, 13.227], [0.75, 10.148, 14.784], [5.253, 1.031, 15.642]]}, "structure_after_r2SCAN": {"cell_angstrom": [10.5, 10.5, 29.0], "elements": "O O O Si O Si Si Si Si O O O Si O O Si O O Si O Si O O Si O Si O Si O Si O O O O O Si O O Si O Si O O O O O O Si O O O O O O O Si O Si Si Si Si O Si O O O O O Si O O O O Hf O Hf Hf O O O O O O O O O Hf Hf O O O Hf O Hf O O O O Hf O Hf O O O Hf O Hf Hf O O O O Hf Hf Hf O Hf Hf O Hf O O O Hf Hf Hf O O O Hf O Hf O O O O O O O O Hf O O O Pr O O Pr Pr O Zr O O O Zr O Pr O O O O Pr Pr O O", "tags": "101001111001011111000011000010001111110101010010000100011110101101010100221221221222211121211122222122112111212212211112111122121221112121111222111111111111111111111", "positions_angstrom": [[3.014, 5.148, 9.878], [8.64, 5.703, 7.383], [2.724, 9.964, 8.884], [5.654, 4.928, 6.573], [6.681, 10.021, 8.682], [6.262, 1.078, 8.938], [0.305, 3.252, 11.74], [3.731, 6.289, 10.737], [1.622, 4.769, 9.145], [6.353, 4.644, 8.02], [8.553, 8.902, 7.265], [3.76, 6.017, 12.32], [1.719, 0.686, 8.364], [0.633, 10.025, 11.738], [8.815, 6.21, 13.284], [0.15, 10.116, 10.222], [6.588, -0.104, 11.95], [3.934, 0.28, 12.265], [2.967, 1.622, 5.795], [2.766, 3.223, 5.484], [8.082, 9.222, 8.762], [2.188, 3.916, 7.853], [7.485, 7.893, 9.567], [5.078, -0.046, 11.217], [8.873, 7.211, 5.236], [7.969, 4.474, 8.23], [9.904, 9.843, 5.224], [2.728, 4.519, 6.437], [8.085, 3.76, 13.795], [0.227, 0.651, 5.765], [0.451, 7.987, 6.605], [4.494, 1.259, 5.301], [9.32, 2.614, 11.412], [9.133, 10.056, 9.659], [8.339, 4.401, 9.775], [2.31, 8.442, 9.144], [0.89, 1.01, 9.703], [5.235, 7.052, 14.521], [8.563, 2.838, 5.842], [5.081, 1.063, 10.042], [8.208, 5.837, 5.812], [7.487, 1.913, 9.587], [2.876, 1.287, 7.389], [6.753, 3.396, 11.658], [8.455, 3.114, 7.456], [5.592, 3.574, 5.708], [1.587, 3.249, 17.495], [9.53, 8.482, 6.051], [0.432, 0.506, 7.38], [6.58, 5.996, 5.765], [1.726, 0.815, 5.102], [2.835, 7.619, 10.427], [4.114, 5.325, 6.699], [0.811, 6.047, 8.392], [7.326, 1.817, 5.426], [6.153, 7.792, 10.501], [6.609, 7.724, 12.086], [7.4, 9.08, 12.669], [4.422, 2.278, 14.935], [1.43, 6.865, 7.139], [7.923, 3.065, 10.656], [1.761, 5.754, 5.988], [9.267, 4.803, 13.91], [0.751, 4.068, 10.337], [8.563, 4.352, 5.156], [5.294, 6.439, 10.243], [5.712, 1.647, 7.54], [5.066, 8.991, 10.481], [5.797, 2.002, 5.969], [0.716, 8.68, 9.551], [2.737, 7.598, 7.77], [9.898, 2.016, 5.461], [8.463, 3.131, 21.54], [9.936, 10.13, 22.925], [1.673, 9.77, 17.54], [9.938, 3.13, 22.925], [2.099, 8.38, 21.822], [7.161, 8.45, 19.697], [0.732, 4.878, 23.292], [3.212, 6.63, 21.537], [9.343, 2.929, 18.189], [5.933, 6.632, 21.343], [8.791, 1.382, 23.353], [3.54, 4.88, 23.351], [8.461, 6.634, 21.541], [4.892, 4.84, 18.504], [5.84, 3.154, 19.233], [3.327, 8.268, 17.999], [0.732, 8.381, 23.296], [4.93, 7.062, 17.368], [5.932, 10.131, 21.344], [5.704, 10.18, 19.221], [7.006, 9.969, 17.559], [0.726, 6.613, 19.226], [0.686, 3.13, 21.337], [5.98, 1.38, 23.3], [3.214, 3.131, 21.537], [8.792, 8.383, 23.354], [4.686, 3.129, 22.927], [4.306, 3.104, 16.379], [7.35, 1.382, 21.829], [3.539, 1.381, 23.35], [1.323, 2.146, 12.27], [9.772, 8.26, 16.534], [7.351, 4.882, 21.827], [0.11, 4.329, 13.029], [6.017, 6.66, 19.162], [0.611, 9.99, 19.255], [0.683, 10.129, 21.338], [7.147, 4.87, 19.699], [0.684, 6.631, 21.338], [8.793, 4.883, 23.352], [8.526, 8.565, 18.009], [7.348, 8.382, 21.83], [2.101, 4.879, 21.822], [1.459, 1.387, 19.514], [4.882, 5.158, 16.426], [1.046, 8.738, 15.765], [10.107, 5.294, 18.226], [4.683, 10.13, 22.928], [1.981, 8.376, 19.698], [4.59, 1.565, 19.127], [1.722, 4.899, 19.763], [8.237, 4.743, 17.256], [2.1, 1.381, 21.821], [9.937, 6.631, 22.925], [3.279, 5.401, 15.267], [5.981, 4.88, 23.297], [7.646, 6.682, 17.85], [4.684, 6.629, 22.927], [5.936, 3.13, 21.343], [8.147, 1.396, 17.547], [6.743, 5.098, 15.867], [4.377, 9.968, 17.66], [3.539, 8.38, 23.349], [4.671, 8.298, 19.544], [0.732, 1.382, 23.293], [7.095, 1.33, 19.637], [1.823, 6.87, 17.555], [9.466, 0.019, 18.336], [0.559, 3.306, 19.122], [3.211, 10.131, 21.538], [8.46, 10.132, 21.541], [5.98, 8.38, 23.302], [2.96, 1.399, 17.398], [9.943, 8.206, 19.38], [2.939, 1.62, 14.71], [1.2, 5.079, 16.135], [5.571, 9.119, 15.685], [2.45, 8.678, 13.109], [3.294, 7.13, 14.047], [8.892, 8.969, 12.196], [7.248, 9.474, 14.201], [8.412, 1.452, 15.695], [2.047, 0.391, 13.088], [5.218, 3.253, 13.94], [7.188, 1.65, 13.776], [1.094, 7.019, 14.614], [9.478, 4.841, 15.579], [3.166, 8.462, 15.801], [6.934, 3.106, 17.574], [0.192, 7.737, 12.491], [6.344, 5.255, 13.166], [0.798, 10.205, 14.565], [5.382, 0.964, 15.18]]}, "notes_on_the_results": {"known_limit": "Where our DFT code holds a lanthanide's 4f shell in the core, it uses pslibrary's PAW files with an added f projector. That projector was set by agreement with VASP, so a repeat in VASP isn't wholly independent. "}, "run_times": ["melt and quench of 2 cells with the learned potential PET-MAD, 64 runs (165 atoms): 2,134 to 5,197 s each on 4 vCPUs (AMD EPYC, Intel Xeon).", "r²SCAN relaxation in our DFT code, 128 runs (165 atoms): 143 to 984 s each on 16 vCPUs (AMD EPYC, Intel Xeon).", "HSE06 single point in our DFT code, 4 runs (165 atoms): 661 to 1,002 s each on 16 vCPUs (AMD EPYC, Intel Xeon)."]}